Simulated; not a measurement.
{"formula": "Cu7O4(TeO4)2(SO4)2", "space_group": "P-1", "property": "band gap", "method": {"name": "HSE06, without phonons or spin–orbit coupling", "program": "The DFT code, with its own PAW data", "known_error": "In our tests on nine magnetic oxides of copper, HSE06's gap was always wider than the measured one, by 1.4 eV on average."}, "notes": ["HSE06 can hold up moments and open a false gap in a compound of more than divalent copper that is really a metal.", "HSE06 with spin–orbit coupling isn't set up here for magnets.", "Spin–orbit coupling, which is left out, may change this gap.", "The remaining notes are on the crystal's structure and ground state.", "Without a U, r²SCAN can turn an insulating oxide or halide with moments into a metal.", "r²SCAN can give a metal moments that are too large, or that the real one lacks, and can choose the wrong order."], "structure": {"cell": {"a": 6.985, "b": 7.512, "c": 7.712, "alpha": 79.11, "beta": 77.74, "gamma": 86.49}, "sites": [["Cu", "1a", 0, 0, 0], ["Cu", "1e", 0.5, 0.5, 0], ["Cu", "1f", 0.5, 0, 0.5], ["Cu", "2i", 0.123, 0.681, 0.1932], ["Cu", "2i", 0.2539, 0.0336, 0.2624], ["Te", "2i", 0.3736, 0.3099, 0.7546], ["S", "2i", 0.0962, 0.7042, 0.6614], ["O", "2i", 0.0053, 0.1347, 0.2617], ["O", "2i", 0.0179, 0.5363, 0.7863], ["O", "2i", 0.0667, 0.7114, 0.4802], ["O", "2i", 0.117, 0.1846, 0.8262], ["O", "2i", 0.2217, 0.913, 0.0853], ["O", "2i", 0.2957, 0.1324, 0.443], ["O", "2i", 0.3018, 0.7159, 0.6719], ["O", "2i", 0.3352, 0.3198, 0.0034], ["O", "2i", 0.3693, 0.5719, 0.2099], ["O", "2i", 0.5005, 0.074, 0.722]], "relaxed_in": "r²SCAN", "starting_structure": "a calculated one from the Materials Project"}, "values": {"band_gap_eV": 0.43, "gap_type": null, "least_direct_gap_eV": null, "band_gap_with_spin_orbit_eV": null, "sizes_of_the_largest_moments_within_atomic_spheres_μB": {"Cu": 0.74, "O": 0.32}}, "ground_state": {"method": "r²SCAN", "program": "dft", "energy_above_hull_meV_per_atom": 153, "band_gap_eV": 0.0, "band_gap_with_spin_orbit_eV": 0.0, "magnetic_order": "ferromagnetic"}, "notes_on_the_results": {"notes": ["By itself the majority spin has a gap of 0.43 eV, and the minority spin one of 1.92.", "The band edges were sought over the whole zone, but the least direct gap wasn't.", "HSE06's state is the lowest that the DFT code found in a search among other orbitals, spin states and valences, in the ground state's cell and magnetic order.", "It lies 1.5 meV per atom below the state that HSE06 reaches without a search, which has no gap.", "So the result hangs on a very small difference in energy.", "Atoms of Cu whose moments are alike in size in r²SCAN, at about 0.44 μB, have from 0.31 to 0.74 μB in it.", "Its electrons have less symmetry than the structure, which wasn't relaxed in that state.", "A distortion would probably widen the gap.", "The search can miss a lower state, and doesn't try orders of the charges or orbitals that need a larger cell.", "The gap is from a k-mesh of 48 points, and changes by under 1% on one of 144."]}, "run_times": {"this_property": ["HSE06 single point (31 atoms, 48 k-points, spin-polarised): 18 min on 16 vCPUs (Intel Xeon).", "HSE06 search for a lower state of the electrons (31 atoms, 48 k-points, spin-polarised): 2.3 h on 16 vCPUs (Intel Xeon).", "HSE06 single point with a search for the band edges (31 atoms, 48 k-points, spin-polarised): 7.6 min on 16 vCPUs (Intel Xeon).", "HSE06 single point with a search for the band edges, on a denser k-mesh (31 atoms, 144 k-points, spin-polarised): 47 min on 16 vCPUs (Intel Xeon).", "Together these used 56 vCPU-hours."]}}